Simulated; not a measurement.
{"material": "amorphous SiO₂/largely crystalline HfO₂ with an oxide layer of 75% Ti and 25% Ho", "family": "dipole layers between amorphous silica and largely crystalline hafnia", "design": {"dopant": "Ho", "codopant": "Ti", "share": 75}, "added_cations_1e14_per_cm2": {"Ho": 1.81, "Ti": 5.44}, "method": "Learned potentials made this structure. NEP89 quenched the two films, and PET-MAD relaxed them, and then, with every mass set to 25 u, melted the middle of the stack at 5000 K, held it at 3200 K for 4.5 ps, cooled it to 1400 K in 9 ps and then to 100 K, and relaxed it. r²SCAN in our DFT code at 500 eV (PAW, Γ point, dipole correction) then relaxed it for up to 12 steps, towards 0.12 eV/Å. Atoms tagged 0 stayed where the potentials put them, and those tagged 2 moved as one body. The undoped stacks' and crystalline oxides' values were calculated beforehand in our DFT code, with the same PAW files. A threshold shift is the vacuum step of a blank, which is the same stack with a layer of HfO₂, less this stack's. The learned potential is poor for open 4f shells, so it melted Y in place of Ho, and only the DFT relaxation tells the two apart. There Ho is trivalent, with its 4f electrons held in the core, so their levels are left out of the gap.", "check_against_measurements": "This method missed its check: for six elements, differences between mean shifts were 0.32 V off, where 0.25 was allowed and predicting no change gives 0.44. That supports a large change's direction, and not its size. The other quantities are unchecked. No measured shift was compared for Ho. Measured with Ti alone, in other stacks: about +0.25 V for 1 nm of its oxide (Maeng et al., Applied Physics Letters 96, 082905, 2010).", "limits": "There is no silicon channel, gate metal or fixed charge, and the layer was put at the interface by hand. The potentials have no explicit long-range electrostatics. PET-MAD's energies favour large dipoles more than r²SCAN's do, so it probably exaggerates differences between layers. The slab's free faces can set its gap. The melt's height is fixed by an assumed volume for each oxide, which the added thickness mostly repeats.", "note": "This is one small glass. Its step scatters from glass to glass by 0.6 to 1.2 V, depending on the layer, so only the mean of many is a prediction. A state's shares are as our DFT code divides it among the atoms, and another division would give other shares.", "caution": "Some of these results are doubtful; see the notes after them.", "zero_of_the_shifts": "The blank only adds HfO₂ to HfO₂, which should shift nothing, yet its vacuum step lies 0.26 ± 0.05 V from that of the stack with no layer, for an unknown cause. So the zero of these shifts is unsure by about that much, and those from the blank were mostly more negative than the measured ones. This layer's mean shift is negative from the blank and positive from the stack with no layer, so the calculation doesn't show which way it moves a threshold.", "threshold_shift_of_all_cells_V": {"mean": -0.212, "standard_error": 0.063, "cells": 127, "mean_from_the_stack_with_no_layer": 0.057}, "r2SCAN": {"vacuum_step_hafnia_less_silica_eV": -1.67, "slab_gap_eV": 3.296, "highest_filled_state_shares": {"O": 0.94, "Si": 0.0, "Hf": 0.04, "Ti": 0.02, "Ho": 0.0}, "lowest_empty_state_shares": {"O": 0.23, "Si": 0.0, "Hf": 0.04, "Ti": 0.72, "Ho": 0.01}, "threshold_shift_V": 0.394, "largest_force_left_eV_per_angstrom": 0.112, "dopants": {"Ho": {"effective_coordination_number": 6.45, "oxygen_bond_angstrom": 2.343, "share_of_its_oxygens_on_Si": 0.33, "share_of_its_oxygens_on_Hf": 0.42}, "Ti": {"effective_coordination_number": 4.48, "oxygen_bond_angstrom": 1.867, "share_of_its_oxygens_on_Si": 0.26, "share_of_its_oxygens_on_Hf": 0.57}}, "Si_O_Si_bridges": 44, "oxygens_on_one_Si": 8, "O_O_bonds": 0}, "structure_from_the_learned_potentials": {"cell_angstrom": [10.5, 10.5, 29.0], "elements": "O O O O O O Si O Si Si Si O O O O O Si Si Si O O O O O O Si Si Si O O O Si O O O O Si O O O O Si O O O O Si Si O O Si Si O O Si O O O O O Si Si Si Si O O O Si O O O Si O O Hf O O Hf Hf Hf O O O Hf O O O O Hf O O O Hf O O Hf O O O O Hf O Hf O O Hf O O O O O O Hf Hf Hf O Hf Hf O O O Hf Hf O Hf O O O Hf O Hf O O O O O O O O Hf Hf O O Hf O Ti Ti O O Ho O O O O O O Ti O Ti Ti O O Ti O O Ho O", "tags": "01000110010010111010110110011101111010000110111101110000110000011010101022221112112112212212212122211122122221112211111112221112121121212122221111111111111111111111111", "positions_angstrom": [[2.609, 7.785, 8.314], [5.713, 5.968, 11.54], [5.663, 5.964, 8.531], [4.306, 8.141, 6.366], [8.296, 1.01, 6.203], [7.952, 10.486, 12.644], [8.646, 3.178, 11.148], [8.242, 5.737, 7.526], [5.286, 4.387, 8.465], [10.329, 3.799, 13.522], [10.488, 8.053, 6.48], [6.395, 3.799, 7.456], [0.985, 7.998, 13.296], [2.153, 3.563, 5.746], [5.367, 3.824, 10.001], [1.431, 9.964, 9.179], [1.8, 5.011, 11.743], [8.825, 5.439, 6.04], [1.288, 8.344, 9.075], [3.838, 4.085, 7.803], [4.93, 0.322, 10.608], [2.593, 6.404, 11.883], [0.274, 1.742, 6.036], [7.49, 4.172, 11.618], [3.658, 0.659, 16.183], [6.728, 1.001, 6.533], [0.624, 3.317, 6.28], [4.688, 9.635, 11.728], [7.544, 6.996, 9.878], [9.834, 10.494, 10.75], [6.477, 1.127, 8.161], [5.914, 0.085, 9.315], [7.504, 7.103, 15.757], [7.301, 10.001, 9.985], [5.152, 3.69, 12.737], [6.797, 8.0, 7.55], [0.495, 3.521, 9.427], [1.538, 8.068, 5.962], [9.853, 0.628, 8.23], [2.889, 5.972, 6.291], [6.051, 10.086, 6.109], [1.949, 7.908, 11.965], [0.913, 1.996, 9.836], [4.785, 4.361, 5.386], [4.808, 6.559, 16.612], [1.405, 4.606, 10.226], [3.753, 3.852, 13.574], [0.278, 0.533, 9.538], [9.567, 6.902, 5.742], [9.458, 3.782, 9.885], [8.252, 0.254, 11.074], [6.773, 7.192, 11.329], [9.976, 4.324, 5.71], [4.895, 9.647, 8.431], [7.15, 6.618, 8.343], [6.222, 2.207, 5.549], [0.457, 5.133, 12.724], [1.04, 7.894, 10.604], [7.487, 4.775, 5.277], [0.604, 3.731, 7.835], [3.409, 4.463, 6.269], [5.507, 8.925, 7.112], [6.265, 3.812, 5.835], [5.885, 4.374, 11.466], [5.734, 8.448, 11.429], [0.049, 7.833, 8.132], [9.704, 2.88, 12.347], [2.859, 7.511, 6.731], [2.639, 3.805, 12.376], [9.984, 9.557, 6.131], [7.93, 1.808, 10.743], [9.77, 0.587, 6.624], [8.918, 3.605, 21.709], [1.925, 8.856, 21.716], [7.169, 10.27, 22.194], [3.669, 1.21, 23.723], [8.809, 5.416, 18.359], [3.741, 0.84, 18.216], [1.907, 3.501, 19.53], [5.42, 2.357, 23.297], [8.841, 2.193, 17.686], [5.433, 4.588, 18.086], [3.674, 8.902, 23.674], [0.223, 0.934, 18.084], [3.416, 8.572, 14.874], [1.922, 6.134, 21.906], [7.171, 6.461, 23.718], [9.097, 10.084, 18.007], [7.17, 5.02, 22.193], [1.921, 3.607, 21.712], [3.749, 4.779, 20.111], [5.424, 3.603, 21.71], [3.67, 10.269, 22.198], [7.987, 7.837, 18.139], [8.92, 8.854, 21.712], [6.996, 5.967, 17.538], [0.172, 6.461, 23.721], [5.419, 0.883, 21.909], [7.171, 1.212, 23.719], [0.254, 7.607, 19.142], [0.261, 5.95, 17.673], [3.406, 7.638, 19.322], [8.92, 2.358, 23.294], [3.672, 3.652, 23.668], [5.793, 6.918, 19.016], [1.923, 7.606, 23.298], [1.921, 0.884, 21.908], [0.17, 1.212, 23.721], [3.672, 6.459, 23.719], [5.394, 9.943, 18.089], [2.008, 2.163, 17.573], [3.611, 2.296, 19.649], [0.171, 10.271, 22.197], [3.671, 5.02, 22.192], [9.066, 8.777, 19.574], [2.037, 6.882, 16.43], [5.555, 3.295, 19.599], [3.933, 5.916, 18.417], [7.159, 4.61, 20.12], [1.881, 10.045, 18.068], [3.46, 2.67, 14.627], [5.421, 7.606, 23.294], [1.921, 2.357, 23.296], [0.17, 8.902, 23.672], [5.291, 8.714, 19.608], [3.642, 10.069, 20.048], [0.801, 2.949, 14.489], [8.92, 0.881, 21.906], [1.841, 8.827, 19.626], [5.419, 8.855, 21.71], [7.167, 0.752, 18.225], [7.197, 9.825, 19.957], [5.421, 6.132, 21.904], [7.331, 2.11, 19.728], [7.168, 8.903, 23.669], [7.422, 4.297, 16.4], [7.171, 3.654, 23.67], [2.105, 0.315, 14.202], [0.168, 3.654, 23.668], [0.17, 5.022, 22.194], [8.921, 7.606, 23.297], [8.922, 6.133, 21.906], [0.144, 10.083, 20.058], [8.924, 3.654, 19.53], [8.584, 1.882, 14.9], [1.929, 1.842, 15.493], [8.222, 0.216, 14.471], [3.635, 5.297, 14.333], [2.079, 5.032, 18.193], [9.383, 6.833, 13.846], [9.346, 9.228, 14.769], [0.511, 0.665, 16.093], [7.922, 7.24, 12.453], [10.075, 7.435, 16.306], [10.377, 4.247, 16.765], [0.213, 2.322, 19.547], [3.792, 10.344, 14.562], [7.313, 10.152, 16.026], [8.37, 8.505, 16.404], [3.515, 6.765, 15.411], [5.522, 1.907, 17.997], [4.97, 10.35, 13.165], [8.87, 3.419, 16.048], [3.154, 9.013, 11.822], [0.19, 4.772, 20.034], [1.083, 9.019, 15.371], [9.217, 4.596, 14.392]]}, "structure_after_r2SCAN": {"cell_angstrom": [10.5, 10.5, 29.0], "elements": "O O O O O O Si O Si Si Si O O O O O Si Si Si O O O O O O Si Si Si O O O Si O O O O Si O O O O Si O O O O Si Si O O Si Si O O Si O O O O O Si Si Si Si O O O Si O O O Si O O Hf O O Hf Hf Hf O O O Hf O O O O Hf O O O Hf O O Hf O O O O Hf O Hf O O Hf O O O O O O Hf Hf Hf O Hf Hf O O O Hf Hf O Hf O O O Hf O Hf O O O O O O O O Hf Hf O O Hf O Ti Ti O O Ho O O O O O O Ti O Ti Ti O O Ti O O Ho O", "tags": "01000110010010111010110110011101111010000110111101110000110000011010101022221112112112212212212122211122122221112211111112221112121121212122221111111111111111111111111", "positions_angstrom": [[2.609, 7.785, 8.314], [5.795, 5.888, 11.562], [5.663, 5.964, 8.531], [4.306, 8.141, 6.366], [8.296, 1.01, 6.203], [7.999, 10.202, 12.482], [8.695, 3.08, 11.105], [8.242, 5.737, 7.526], [5.286, 4.387, 8.465], [10.446, 3.706, 13.444], [10.488, 8.053, 6.48], [6.395, 3.799, 7.456], [1.115, 7.868, 13.242], [2.153, 3.563, 5.746], [5.416, 3.789, 9.975], [1.479, 9.967, 9.105], [1.892, 4.959, 11.663], [8.825, 5.439, 6.04], [1.297, 8.352, 9.054], [3.838, 4.085, 7.803], [5.037, 0.281, 10.608], [2.696, 6.344, 11.764], [0.274, 1.742, 6.036], [7.575, 4.105, 11.584], [3.747, 0.494, 15.882], [6.728, 1.001, 6.533], [0.624, 3.317, 6.28], [4.836, 9.545, 11.667], [7.615, 6.92, 9.861], [9.912, 10.457, 10.701], [6.477, 1.127, 8.161], [5.962, 0.054, 9.281], [7.81, 6.764, 15.514], [7.377, 9.93, 9.842], [5.269, 3.534, 12.664], [6.797, 8.0, 7.55], [0.509, 3.485, 9.406], [1.538, 8.068, 5.962], [9.853, 0.628, 8.23], [2.889, 5.972, 6.291], [6.051, 10.086, 6.109], [2.064, 7.847, 11.916], [0.983, 1.978, 9.806], [4.785, 4.361, 5.386], [5.112, 6.458, 16.294], [1.384, 4.603, 10.18], [3.846, 3.721, 13.424], [0.336, 0.528, 9.493], [9.567, 6.902, 5.742], [9.451, 3.667, 9.811], [8.316, 0.139, 10.962], [6.873, 7.092, 11.317], [9.976, 4.324, 5.71], [4.895, 9.647, 8.431], [7.15, 6.618, 8.343], [6.222, 2.207, 5.549], [0.59, 5.059, 12.708], [1.122, 7.918, 10.591], [7.487, 4.775, 5.277], [0.604, 3.731, 7.835], [3.409, 4.463, 6.269], [5.507, 8.925, 7.112], [6.265, 3.812, 5.835], [5.974, 4.3, 11.429], [5.849, 8.357, 11.335], [0.049, 7.833, 8.132], [9.821, 2.83, 12.251], [2.859, 7.511, 6.731], [2.753, 3.724, 12.206], [9.984, 9.557, 6.131], [7.954, 1.706, 10.78], [9.77, 0.587, 6.624], [9.071, 3.382, 21.289], [2.078, 8.633, 21.296], [7.321, 10.047, 21.774], [3.821, 0.987, 23.303], [8.989, 5.46, 18.123], [3.903, 0.582, 17.903], [2.056, 3.191, 19.159], [5.573, 2.134, 22.877], [9.004, 1.654, 17.337], [5.442, 4.33, 17.635], [3.826, 8.678, 23.254], [0.328, 0.65, 17.815], [3.457, 8.44, 14.695], [2.074, 5.911, 21.486], [7.324, 6.238, 23.299], [9.363, 9.623, 17.597], [7.323, 4.797, 21.773], [2.074, 3.384, 21.292], [3.852, 4.554, 19.699], [5.576, 3.38, 21.29], [3.822, 10.046, 21.778], [7.878, 7.694, 17.868], [9.073, 8.631, 21.293], [7.102, 5.713, 17.337], [0.324, 6.238, 23.301], [5.571, 0.66, 21.489], [7.323, 0.988, 23.299], [0.434, 7.314, 18.887], [0.423, 5.691, 17.536], [3.568, 7.376, 19.024], [9.072, 2.135, 22.874], [3.824, 3.429, 23.248], [5.861, 6.573, 18.761], [2.075, 7.382, 22.879], [2.073, 0.661, 21.488], [0.322, 0.989, 23.301], [3.825, 6.236, 23.299], [5.495, 9.649, 17.703], [2.127, 1.831, 17.371], [3.8, 2.044, 19.32], [0.323, 10.048, 21.777], [3.823, 4.797, 21.773], [9.211, 8.432, 19.207], [2.44, 6.637, 16.42], [5.697, 3.081, 19.17], [3.98, 5.684, 17.991], [7.298, 4.425, 19.617], [1.984, 9.66, 17.58], [3.516, 2.548, 14.458], [5.574, 7.383, 22.875], [2.073, 2.134, 22.877], [0.322, 8.679, 23.252], [5.449, 8.418, 19.213], [3.768, 9.825, 19.639], [0.872, 2.856, 14.438], [9.073, 0.658, 21.486], [2.015, 8.57, 19.221], [5.571, 8.632, 21.29], [7.288, 0.457, 17.876], [7.365, 9.631, 19.579], [5.574, 5.909, 21.484], [7.483, 1.931, 19.292], [7.32, 8.68, 23.249], [7.681, 3.856, 16.558], [7.323, 3.431, 23.251], [2.178, 0.221, 13.927], [0.32, 3.43, 23.248], [0.323, 4.798, 21.774], [9.074, 7.383, 22.878], [9.074, 5.91, 21.487], [0.294, 9.829, 19.652], [9.096, 3.431, 19.008], [8.688, 1.64, 14.602], [2.038, 1.636, 15.274], [8.34, -0.04, 14.262], [3.741, 5.166, 14.162], [2.209, 4.639, 17.778], [9.525, 6.686, 13.768], [9.494, 8.983, 14.582], [0.602, 0.485, 15.801], [8.032, 7.129, 12.418], [10.329, 7.187, 16.116], [10.346, 3.755, 17.006], [0.302, 2.071, 19.255], [3.84, 10.176, 14.292], [7.44, 9.886, 15.802], [8.523, 8.26, 16.179], [3.749, 6.662, 15.194], [5.658, 1.613, 17.639], [5.205, 10.226, 13.099], [9.058, 3.063, 15.871], [3.294, 8.947, 11.834], [0.365, 4.576, 19.608], [1.203, 8.875, 15.283], [9.361, 4.449, 14.4]]}, "notes_on_the_results": {"known_limit": "Where our DFT code holds a lanthanide's 4f shell in the core, it uses pslibrary's PAW files with an added f projector. That projector was set by agreement with VASP, so a repeat in VASP isn't wholly independent. "}, "run_times": ["melt and quench of 2 cells with the learned potential PET-MAD, 64 runs (167 atoms): 1,998 to 6,622 s each on 4 vCPUs (AMD EPYC, Intel Xeon).", "r²SCAN relaxation in our DFT code, 128 runs (167 atoms): 124 to 1,223 s each on 16 vCPUs (AMD EPYC, Intel Xeon).", "HSE06 single point in our DFT code, 4 runs (167 atoms): 518 to 1,206 s each on 16 vCPUs (AMD EPYC, Intel Xeon)."]}